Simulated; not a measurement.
{"formula": "FeAl2", "space_group": "Fddd", "property": "phonon spectrum", "method": {"name": "harmonic phonons by finite displacements in r²SCAN", "program": "The DFT code for the forces and phonopy 4.13 for the dynamical matrices, with our own scripts for the force constants, their interpolation and the sums", "known_error": "In our tests of r²SCAN on magnetic insulators, mostly with a U, the highest optical frequency at Γ, without any longitudinal shift, was typically 1% from the measured one and at worst 35% (17 crystals), and the entropy, which lacks the spins' part, up to 22% too low (4). Those tests had phonopy's usual interpolation, and not this one, which hasn't been tested against measurement. It's least sure for the softest sound waves, which it can make too stiff or too soft, and so for the displacements, above all in layers, chains or molecules."}, "notes": ["The force constants are from frozen waves at 5 distinct wavevectors, on a superlattice that is at least 9 Å across.", "On a superlattice under 10 Å across the displacements may be off by 5% or more, since it has few of the long waves on which they rest.", "The sums over the modes are given whether or not the crystal survives to each temperature, and leave out anharmonicity, thermal expansion and the spins' part.", "An instability between the calculated wavevectors could be missed, as could a weak one to a uniform strain.", "The Debye temperature is that of a Debye spectrum with the same mean frequency, and can lie far from the usual one, which rests on the sound waves.", "Wavevectors q are in the reciprocal axes of the conventional cell. After ≡ comes the shortest equivalent one.", "The remaining notes are on the crystal's structure and ground state.", "In an intermetallic compound, boride, carbide or silicide of a transition metal, the gap in r²SCAN can be too wide as well as too narrow.", "r²SCAN can choose the wrong magnetic order, or give one to a crystal that really has none."], "caution": "Some of these results are doubtful; see the notes after them.", "structure": {"origin_choice": 2, "cell": {"a": 4.653, "b": 7.807, "c": 8.612}, "sites": [["Fe", "8a", 0.125, 0.125, 0.125], ["Al", "16f", 0.125, 0.4511, 0.125]], "relaxed_in": "r²SCAN", "starting_structure": "a calculated one from the Alexandria database"}, "values": {"has_imaginary_modes": false, "highest_frequency_cm-1": 494, "optical_frequencies_at_gamma_cm-1": [133, 185, 191, 239, 247, 262, 264, 293, 297, 348, 357, 385, 402, 429, 494], "frequencies_at_zone_boundary_cm-1": {"q = (0, 0, 1)": [91, 91, 196, 196, 231, 231, 247, 247, 248, 248, 317, 317, 339, 339, 374, 374, 436, 436], "q = (0, 1, 0)": [107, 107, 144, 144, 232, 232, 245, 245, 272, 272, 284, 284, 345, 345, 384, 384, 469, 469], "q = (1/2, 1/2, 1/2)": [160, 166, 176, 187, 212, 215, 228, 236, 240, 278, 302, 324, 347, 365, 369, 382, 406, 464], "q = (1, 0, 0) ≡ (0, 1, 1)": [197, 197, 204, 204, 209, 209, 229, 229, 280, 280, 283, 283, 348, 348, 378, 378, 432, 432]}, "dispersion_cm-1": {"(ζ, 0, 0)": {"ζ = 0": [0, 0, 0, 133, 185, 191, 239, 247, 262, 264, 293, 297, 348, 357, 385, 402, 429, 494], "ζ = 1/4*": [66, 77, 126, 177, 185, 197, 237, 250, 256, 267, 296, 299, 350, 357, 374, 392, 438, 479], "ζ = 1/2*": [113, 121, 194, 195, 205, 235, 244, 253, 267, 271, 303, 309, 337, 343, 362, 382, 437, 455], "ζ = 3/4*": [136, 168, 198, 217, 217, 233, 234, 257, 266, 291, 293, 304, 329, 346, 367, 388, 400, 457], "ζ = 1": [197, 197, 204, 204, 209, 209, 229, 229, 280, 280, 283, 283, 348, 348, 378, 378, 432, 432]}, "(0, ζ, 0)": {"ζ = 0": [0, 0, 0, 133, 185, 191, 239, 247, 262, 264, 293, 297, 348, 357, 385, 402, 429, 494], "ζ = 1/4*": [34, 40, 84, 134, 183, 205, 239, 246, 256, 266, 293, 295, 346, 358, 385, 398, 435, 493], "ζ = 1/2*": [65, 76, 134, 160, 177, 232, 240, 246, 248, 267, 289, 291, 344, 358, 384, 390, 446, 487], "ζ = 3/4*": [90, 104, 132, 163, 215, 232, 243, 246, 264, 268, 285, 287, 344, 351, 384, 386, 458, 479], "ζ = 1": [107, 107, 144, 144, 232, 232, 245, 245, 272, 272, 284, 284, 345, 345, 384, 384, 469, 469]}, "(0, 0, ζ)": {"ζ = 0": [0, 0, 0, 133, 185, 191, 239, 247, 262, 264, 293, 297, 348, 357, 385, 402, 429, 494], "ζ = 1/4*": [30, 44, 79, 142, 189, 194, 243, 244, 261, 264, 294, 297, 353, 355, 383, 403, 422, 490], "ζ = 1/2*": [57, 78, 152, 159, 198, 208, 232, 254, 256, 261, 296, 300, 348, 366, 377, 402, 405, 477], "ζ = 3/4*": [78, 93, 176, 209, 210, 220, 230, 246, 256, 260, 305, 310, 334, 373, 374, 374, 416, 458], "ζ = 1": [91, 91, 196, 196, 231, 231, 247, 247, 248, 248, 317, 317, 339, 339, 374, 374, 436, 436]}}, "density_of_states": {"bin_width_cm-1": 25, "percent_of_modes": [0, 0, 0, 1, 2, 4, 5, 7, 11, 13, 10, 5, 6, 7, 7, 8, 3, 3, 4, 1]}, "mean_frequency_cm-1": 278, "mean_frequency_by_element_cm-1": {"Fe": 222, "Al": 306}, "debye_temperature_of_the_mean_frequency_K": 533, "widest_gap_cm-1": 0, "zero_point_energy_meV_per_atom": 51.7, "vibrational_free_energy_meV_per_atom": {"50 K": 52, "100 K": 51, "200 K": 41, "298 K": 24, "600 K": -70, "1000 K": -253}, "vibrational_entropy_J_per_K_mol_atoms": {"50 K": 0.6, "100 K": 4.0, "200 K": 13.4, "298 K": 21.3, "600 K": 37.3, "1000 K": 49.7}, "isochoric_heat_capacity_J_per_K_mol_atoms": {"50 K": 2.0, "100 K": 8.8, "200 K": 17.9, "298 K": 21.3, "600 K": 23.9, "1000 K": 24.6}, "isochoric_specific_heat_at_298_K_J_per_g_K": 0.581, "mean_on_site_force_constant_N_per_m": {"Fe": 173, "Al": 164}, "rms_displacement_along_one_axis_at_298_K_Å": {"Fe": 0.063, "Al": 0.074}, "rms_displacement_along_one_axis_at_0_K_Å": {"Fe": 0.039, "Al": 0.049}, "rms_displacement_by_axis_at_298_K_Å": {"Fe": {"a": 0.065, "b": 0.063, "c": 0.059}, "Al": {"a": 0.072, "b": 0.079, "c": 0.07}}}, "ground_state": {"method": "r²SCAN", "program": "dft", "energy_above_hull_meV_per_atom": null, "magnetic_order": "antiferromagnetic"}, "notes_on_the_results": {"notes": ["For the interpolation, each force constant is shared among its pair's periodic images, with weights that fall as the seventh power of their distance, and the shares are then adjusted to meet Born and Huang's conditions of rotational invariance and zero stress. That leaves the modes at the superlattice's own wavevectors as they were calculated.", "No Born charges could be had, so the LO–TO splitting is left out near Γ, and the top of each band of modes may be too low. So may the highest frequency, and any gap between the bands may be too wide or not be real.", "The zone's boundary is listed only where a wave doubles the cell. The softest mode there has 63% of its kinetic energy on Al and 37% on Fe. Al moves furthest.", "The spectrum has no gap wider than 6 cm⁻¹.", "The forces are those of its calculated antiferromagnetic order at 0 K.", "The dispersion's lines are in the reciprocal axes of the conventional cell, and run from Γ up to the wave that doubles the primitive cell. A point with * is interpolated, which is least sure for the lowest branches, and can make a real mode imaginary, or an imaginary one real. On a superlattice under 10 Å across, a low mode with * can be off by half or more, as one was in our test of HfVGe. Without the LO–TO splitting, its longitudinal modes may be too low at ζ = 0, and any interpolated point is less sure."]}, "run_times": {"this_property": ["r²SCAN single point (6 atoms, 768 k-points, spin-polarised): 31 s on 4 vCPUs (AMD EPYC).", "r²SCAN single point, 24 runs (spin-polarised): from 18 s (6 atoms, 768 k-points) to 54 s (12 atoms, 384 k-points) on 16 vCPUs (AMD EPYC), summing to 14 min.", "PBEsol+U single point, 9 runs (6 atoms, spin-polarised): from 6 s (5×5×5 k-mesh) to 29 s (1,215 k-points) on 4 vCPUs (AMD EPYC), summing to 1.7 min.", "PBEsol+U search for the lowest filling of the orbitals, 2 runs (6 atoms, 32 k-points, spin-polarised, light settings): 4 to 5 s each on 4 vCPUs (AMD EPYC).", "PBEsol+U relaxation (6 atoms, 8×8×8 k-mesh, spin-polarised, 6 steps): 11 s on 16 vCPUs (AMD EPYC).", "PBEsol+U single point with band energies, 3 runs (6 atoms, 1,215 k-points, spin-polarised): from 19 s (bands at 428 k-points) to 23 s (bands at 705 k-points) on 16 vCPUs (AMD EPYC), summing to 64 s.", "PBEsol+U single point with band energies, 2 runs (6 atoms, 1,215 k-points, spin-polarised): 20 s (bands at 22 k-points) and 22 s (bands at 15 k-points) on 4 vCPUs (AMD EPYC).", "phonopy, phonon spectrum and thermal properties from given force constants (6 atoms): 2 s on 4 vCPUs (AMD EPYC).", "phonopy, phonon spectrum and thermal properties from given force constants (6 atoms): 2 s on 1 vCPU (Intel Xeon).", "phonopy, phonon density of states from given force constants (6 atoms): 1 s on 1 vCPU (Intel Xeon).", "phonopy, phonon dispersion from given force constants (6 atoms): 1 s on 1 vCPU (Intel Xeon).", "Together these used 4.3 vCPU-hours."]}}